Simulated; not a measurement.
{"formula": "Pt4Au", "space_group": "Immm", "property": "electric field gradients and quadrupole couplings", "method": {"name": "r²SCAN", "program": "dft", "known_error": "These runs use's own PAW data, which differ from the ground state's."}, "notes": ["The gradients are for atoms at rest. Vzz is the tensor's principal value of largest size. A coupling is the size of eQVzz/h, for the isotope's tabulated quadrupole moment Q (Stone, IAEA, INDC(NDS)-0833, 2021). A site's number counts its element's sites in the structure's order.", "Spin–orbit coupling is left out, which can move the gradients at and beside Pt and Au. In our tests it moved some heavy elements' by next to nothing, and Bi's in Bi₂Se₃ by over half."], "caution": "Some of these results are doubtful; see the notes after them.", "structure": {"cell": {"a": 2.817, "b": 3.948, "c": 14.116}, "sites": [["Pt", "4i", 0, 0, 0.2019], ["Pt", "4i", 0, 0, 0.3976], ["Au", "2a", 0, 0, 0]], "relaxed_in": "r²SCAN", "starting_structure": "a calculated one from the Alexandria database"}, "values": {"sites": {"Pt1": {"Vzz_1e21_V_per_m2": 3.28, "asymmetry": 0.69}, "Pt2": {"Vzz_1e21_V_per_m2": 1.97, "asymmetry": 0.9}, "Au": {"Vzz_1e21_V_per_m2": 1.14, "asymmetry": 0.64, "Vzz_axis": "along a (towards a neighbouring Au)", "isotope": "197Au", "quadrupole_coupling_size_MHz": 15.1, "highest_NQR_line_MHz": 8.04}}}, "ground_state": {"method": "r²SCAN", "program": "dft", "energy_above_hull_meV_per_atom": 44, "magnetic_order": "none"}, "notes_on_the_results": {"notes": ["By Löwdin's projections in the DFT code, Au's d orbitals hold 9.67 electrons, and dxy + dx²−y² − (dxz + dyz)/2 − dz² is −0.02, with z along the axis of Vzz. These counts move charge from anions to cations, so they compare only between sites with like neighbours, and to about 0.03 electron. A positive imbalance makes Vzz more positive, but uneven p orbitals, which aren't counted, often outweigh it.", "The gradient at Pt1 and Pt2 is what is left of large parts that cancel.", "The gradient at Au is less sure than the known error says. Those of linear gold(I) were 11 to 38% too small, and those of square-planar gold(III) up to 1.9 mm/s off, most of all where the measured one is near zero.", "At Pt1 and Pt2, a coarser mesh of k-points may change the gradient by up to a quarter, or by 0.04 × 10²¹ V/m² where it is small.", "We haven't compared a gradient at Pt1 and Pt2 with measurement, so the known error doesn't cover it.", "Where the asymmetry is near 1, Vzz's sign and axis say little.", "The remaining notes are on the crystal's structure and ground state.", "Another structure of this formula, one built by analogy with a form of Pt₄Ag, in space group R-3m, lies 18 meV per atom below the crystal."]}, "run_times": {"this_property": ["r²SCAN single point with electric field gradients (5 atoms, 5,145 k-points): 47 s on 4 vCPUs (Intel Xeon).", "r²SCAN single point with electric field gradients on a coarser k-mesh as a check (5 atoms, 2,688 k-points): 29 s on 4 vCPUs (Intel Xeon).", "r²SCAN single point (5 atoms, 1,200 k-points): 34 s on 4 vCPUs (Intel Xeon).", "Together these used 7.3 vCPU-minutes."]}}